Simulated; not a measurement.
{"material": "amorphous Si₅₆B₂₉Al₁₅ oxynitride with 30% N", "family": "silicate glasses and oxynitrides", "design": {"base": "Si", "second": "B", "second_percent": 29, "third": "Al", "third_percent": 15, "fourth": null, "fourth_percent": 0, "nitrogen": 30}, "nominal_atomic_percent": {"Al": 5.89, "B": 11.38, "N": 18.23, "O": 42.53, "Si": 21.98}, "method": "One cell of this glass, which learned potentials quenched from the melt and DFT then relaxed. One cell's values scatter about the glass's. Springs kept the hot anions from pairing. So fast a quench leaves more disorder than a real glass has, and the composition may really crystallise or unmix. VASP then calculated the cells in r²SCAN+rVV10 at one k-point, without spin. A cell counts as relaxed if no force is over 0.15 eV/Å. A learned potential proposes how the ions follow a strain or a field, and directions in which it slides are pinned. That can leave one cell's modulus a fifth too high. The moduli are Voigt's averages, an upper bound. Neighbours are counted within 1.32 times the cation's usual distance to its three nearest anions, and their means are over the cations. The mean bond length averages each kind of bond's median. The formation energy is from the elements' crystals and molecules, whose runs had their own cutoff and k-meshes, with no correction. The electrons' responses are plain r²SCAN's. The spectrum is of independent electrons on a finer mesh, with the empty bands raised by HSE06's shift. Tauc's line is fitted where α is 30,000 to 200,000 per cm, and no gap is given where it ends well below the cells' lowest transitions. The index is at 633 nm, from ε∞ in a finite field, with that spectrum's dispersion.", "check_against_measurements": {"summary": "Against measurements on dense films and bulk glasses of oxides and oxynitrides, this method's mean error, and its root-mean-square error in a change, were: density 1% low and 5% (45 cases); Young's modulus 18% low and 21% (29 cases); index 1% high and 3% (34 cases); dielectric constant κ 3% low and 37% (76 cases); Tauc gap 13% low and 23% (31 cases, and 1 with no value). Over amorphous materials of all sorts, they were 1% high and 2% for 50 bond lengths, and 1% high and 13% for 53 coordination numbers. No formation energy or thermal conductivity was compared.", "properties": {"density": {"bar": "met", "least_change_taken_as_resolved": "12%"}, "Young's modulus": {"bar": "missed, with an error in a change of 21% (23% among films), against a bar of 11% and 64% for predicting no change", "least_change_taken_as_resolved": "26%"}, "refractive index": {"bar": "missed, with an error in a change of 4.1% among films, against a bar of 3.5% and 19% for predicting no change", "least_change_taken_as_resolved": "7%"}, "dielectric constant κ": {"bar": "missed, with an error in a change of 37% (45% among films), against a bar of 15% and 90% for predicting no change", "least_change_taken_as_resolved": "57%"}, "Tauc gap": {"bar": "missed, with an error in a change of 23%, against a bar of 9% and 39% for predicting no change", "least_change_taken_as_resolved": "26%"}, "mean bond length": {"bar": "missed, with an error in a change of 2.7% among films, against a bar of 2% and 22% for predicting no change", "least_change_taken_as_resolved": "4%"}, "mean coordination number": {"bar": "missed, with an error in a change of 13% (15% among films), against a bar of 10% and 69% for predicting no change", "least_change_taken_as_resolved": "17%"}}}, "caution": "Some of these results are doubtful; see the notes after them.", "atoms_in_the_cell": {"Al": 6, "B": 11, "N": 19, "O": 43, "Si": 23}, "density_g_per_cm3": 2.187, "youngs_modulus_gpa": 73.274, "mean_coordination": 3.675, "mean_bond_length_angstrom": 1.635, "formation_energy_ev_per_atom": -2.209, "static_dielectric_constant": 4.546, "refractive_index": 1.586, "tauc_gap_ev": 5.468, "bulk_modulus_gpa": 43.022, "shear_modulus_gpa": 30.126, "electronic_dielectric_constant": 2.471, "hse06_gap_between_levels_at_gamma_ev": 4.581, "failures": [], "structure_from_the_learned_potential": {"cubic_cell_side_angstrom": 11.265, "positions_angstrom": {"Al": [[8.47, 3.443, 4.117], [6.889, 11.16, 10.13], [8.988, 9.131, 11.007], [1.547, 3.84, 6.74], [9.994, 10.322, 2.495], [10.225, 4.171, 6.967]], "B": [[4.318, 8.883, 5.573], [4.929, 5.853, 3.644], [10.388, 6.805, 10.817], [8.923, 8.381, 7.177], [6.745, 1.889, 0.948], [7.312, 9.642, 1.154], [8.995, 2.539, 1.635], [6.221, 8.252, 10.533], [10.928, 4.71, 4.799], [10.871, 3.949, 2.547], [8.548, 0.991, 4.255]], "N": [[9.766, 8.993, 8.197], [6.986, 9.434, 10.88], [7.728, 1.863, 4.859], [5.4, 0.891, 6.552], [6.273, 9.312, 2.129], [5.57, 7.905, 9.268], [1.442, 9.218, 8.354], [10.788, 9.777, 10.254], [4.082, 5.127, 4.298], [9.662, 3.228, 2.688], [1.43, 4.455, 10.42], [6.193, 7.228, 0.319], [5.822, 6.609, 2.964], [8.679, 9.859, 1.352], [10.799, 2.244, 9.451], [5.511, 1.04, 9.466], [8.704, 0.21, 9.712], [9.039, 7.299, 10.894], [2.932, 8.939, 5.807]], "O": [[3.2, 7.798, 10.514], [0.494, 3.911, 1.499], [9.408, 0.359, 3.607], [9.411, 8.049, 5.96], [3.724, 10.633, 8.39], [4.892, 9.09, 4.341], [4.026, 5.462, 9.755], [7.923, 5.606, 1.535], [5.081, 2.549, 4.466], [8.462, 7.023, 3.699], [2.603, 3.163, 5.474], [10.155, 9.059, 3.673], [9.701, 4.173, 5.241], [3.24, 7.203, 7.998], [0.166, 2.562, 6.818], [5.251, 8.599, 6.6], [8.082, 2.774, 9.839], [11.239, 7.13, 9.711], [11.015, 6.198, 0.597], [6.034, 0.143, 3.925], [5.636, 2.66, 0.527], [10.49, 0.213, 7.707], [1.633, 0.847, 8.284], [7.604, 9.377, 4.544], [3.883, 8.037, 1.724], [8.74, 4.392, 7.856], [0.032, 4.838, 3.533], [1.404, 8.696, 0.792], [1.944, 10.811, 10.556], [0.178, 4.575, 8.173], [7.29, 4.666, 3.953], [9.598, 1.943, 0.559], [6.913, 0.674, 0.471], [0.104, 10.808, 1.489], [2.717, 3.994, 7.998], [0.449, 4.989, 5.867], [7.407, 5.281, 10.151], [7.615, 2.513, 1.797], [2.252, 6.13, 1.147], [3.599, 2.949, 10.199], [9.896, 4.573, 10.242], [7.629, 8.128, 7.508], [6.325, 10.29, 8.336]], "Si": [[5.487, 7.837, 1.772], [2.649, 7.665, 0.76], [6.18, 8.704, 7.875], [9.299, 1.743, 10.241], [4.075, 7.043, 9.395], [1.027, 5.19, 0.653], [11.236, 8.587, 9.033], [2.564, 8.483, 7.289], [0.002, 3.929, 9.637], [7.684, 6.351, 0.11], [4.954, 2.205, 10.429], [0.162, 1.483, 8.041], [6.224, 9.806, 3.771], [0.776, 10.102, 0.236], [7.456, 5.957, 3.049], [5.141, 0.219, 7.989], [8.472, 4.307, 9.438], [9.816, 10.57, 8.865], [3.937, 3.591, 4.787], [6.009, 1.301, 5.099], [2.193, 10.73, 8.936], [2.911, 4.29, 9.548], [8.927, 8.398, 4.426]]}}, "structure_relaxed_by_dft": {"cubic_cell_side_angstrom": 11.262, "positions_angstrom": {"Al": [[8.465, 3.451, 4.122], [6.895, 11.147, 10.122], [8.984, 9.11, 11.017], [1.544, 3.845, 6.745], [10.006, 10.325, 2.495], [10.22, 4.166, 6.959]], "B": [[4.309, 8.896, 5.558], [4.938, 5.856, 3.637], [10.368, 6.783, 10.806], [8.917, 8.371, 7.169], [6.732, 1.853, 0.98], [7.327, 9.642, 1.156], [8.993, 2.52, 1.646], [6.223, 8.247, 10.522], [10.93, 4.72, 4.792], [10.862, 3.944, 2.542], [8.547, 0.984, 4.262]], "N": [[9.747, 8.983, 8.196], [7.006, 9.421, 10.866], [7.744, 1.87, 4.879], [5.419, 0.878, 6.548], [6.28, 9.316, 2.123], [5.567, 7.906, 9.259], [1.438, 9.22, 8.343], [10.774, 9.766, 10.252], [4.101, 5.116, 4.289], [9.658, 3.217, 2.695], [1.426, 4.469, 10.419], [6.177, 7.23, 0.316], [5.832, 6.623, 2.964], [8.692, 9.861, 1.357], [10.787, 2.251, 9.435], [5.503, 1.038, 9.472], [8.694, 0.23, 9.687], [9.024, 7.283, 10.885], [2.924, 8.928, 5.786]], "O": [[3.201, 7.79, 10.519], [0.481, 3.904, 1.487], [9.406, 0.365, 3.597], [9.406, 8.018, 5.955], [3.726, 10.625, 8.382], [4.905, 9.096, 4.335], [4.032, 5.459, 9.751], [7.907, 5.587, 1.529], [5.094, 2.549, 4.478], [8.482, 7.024, 3.674], [2.606, 3.172, 5.485], [10.177, 9.067, 3.682], [9.698, 4.175, 5.236], [3.239, 7.212, 7.999], [0.159, 2.563, 6.807], [5.235, 8.653, 6.603], [8.076, 2.786, 9.855], [11.222, 7.118, 9.693], [11.009, 6.2, 0.596], [6.065, 0.151, 3.925], [5.608, 2.615, 0.571], [10.492, 0.202, 7.705], [1.636, 0.856, 8.275], [7.62, 9.371, 4.54], [3.877, 8.049, 1.732], [8.737, 4.39, 7.851], [0.029, 4.844, 3.521], [1.396, 8.694, 0.785], [1.936, 10.81, 10.542], [0.182, 4.573, 8.163], [7.288, 4.675, 3.961], [9.586, 1.936, 0.558], [6.893, 0.642, 0.48], [0.113, 10.818, 1.484], [2.708, 3.984, 8.009], [0.45, 4.991, 5.865], [7.389, 5.287, 10.135], [7.61, 2.471, 1.829], [2.248, 6.133, 1.16], [3.601, 2.957, 10.215], [9.891, 4.591, 10.232], [7.618, 8.133, 7.49], [6.335, 10.294, 8.353]], "Si": [[5.485, 7.842, 1.777], [2.644, 7.668, 0.769], [6.175, 8.714, 7.87], [9.294, 1.745, 10.234], [4.077, 7.041, 9.396], [1.024, 5.193, 0.66], [11.229, 8.58, 9.029], [2.56, 8.485, 7.277], [0.002, 3.935, 9.632], [7.664, 6.343, 0.11], [4.938, 2.185, 10.453], [0.159, 1.481, 8.029], [6.239, 9.81, 3.765], [0.771, 10.103, 0.229], [7.455, 5.961, 3.046], [5.145, 0.22, 7.991], [8.461, 4.312, 9.434], [9.799, 10.564, 8.861], [3.935, 3.585, 4.779], [6.031, 1.308, 5.101], [2.193, 10.73, 8.921], [2.908, 4.292, 9.555], [8.945, 8.39, 4.419]]}}, "notes_on_the_results": {"known_limit": "Over the 6 cells of amorphous Si₅₆B₂₉Al₁₅ oxynitride with 30% N, 9 of the 69 B atoms have only two neighbours. The learned potential's fast quench often leaves such atoms, so boron's coordination here, and the properties that depend on it, needn't be a real glass's."}, "run_times": ["melt and quench on the learned potential PET-MAD-S 1.6 (with VASP's single points, to correct its pressure), 6 runs (99 to 102 atoms): 7,046 to 8,603 s each on 4 vCPUs (AMD EPYC).", "r²SCAN+rVV10 relaxation in VASP, 6 runs (99 to 102 atoms): 215 to 395 s each on 16 vCPUs (AMD EPYC, Intel Xeon).", "r²SCAN response to a field in VASP, 4 runs (99 to 102 atoms): 615 to 1,383 s each on 16 vCPUs (AMD EPYC).", "r²SCAN+rVV10 force constants in VASP, 4 runs (99 to 102 atoms): 295 to 563 s each on 16 vCPUs (AMD EPYC, Intel Xeon).", "r²SCAN+rVV10 elastic constants in VASP, 6 runs (99 to 102 atoms): 548 to 1,250 s each on 16 vCPUs (AMD EPYC, Intel Xeon).", "HSE06 levels in VASP, 4 runs (99 to 102 atoms): 81 to 161 s each on 16 vCPUs (AMD EPYC, Intel Xeon).", "r²SCAN optical spectrum in VASP, 4 runs (99 to 102 atoms): 280 to 546 s each on 16 vCPUs (AMD EPYC, Intel Xeon).", "r²SCAN response to a field in VASP (again, by damped steps, as the Born charges had missed their sum rule) (102 atoms): 1,957 s on 16 vCPUs (AMD EPYC)."]}